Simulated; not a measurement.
{"formula": "Ba2GeTe2Se2", "space_group": "P2_1/m", "property": "point defect", "of": {"defect": "Se on Te's site", "site": ["Te", "2e", 0.6062, 0.25, 0.3955]}, "method": {"name": "r²SCAN+rVV10 supercell at one k-point, searched from several starting structures in PBEsol, corrected for its size, and set against HSE06's band edges", "program": "VASP 6.6.1, with our DFT code for the band edges and the permittivity, and pydefect 0.10.1 for the correction"}, "notes": ["Charges from +2 to −2 were calculated, in a supercell of 56 atoms whose images lie 12.3 Å apart. There, at one mean-value k-point, away from Γ, VASP relaxed 16 defect structures with PBEsol, and then, with r²SCAN+rVV10, the best at each charge that the defect held. A relaxation stops, often at its first step in the second functional, once it is predicted to gain under 4 meV more in the first or 8 meV in the second, and that gain is counted. One that runs out of steps may have up to 50 meV left. The size correction (after Kumagai and Oba) uses a static permittivity of 11.3 to 14.1 by axis. Of two sites it is on the one that is lowest at a charge of 0, by 0.02 eV in PBEsol. Its other charges were started only there, and on another site its levels may differ.", "The remaining notes are on the crystal's structure and ground state.", "Without spin–orbit coupling, a narrow gap in r²SCAN+rVV10 of a compound of Sb, Te, Hg or Tl can be too wide as well as too narrow.", "With spin–orbit coupling a gap in r²SCAN+rVV10 is usually too narrow, so it needn't be nearer the real one than the gap without."], "caution": "Some of these results are doubtful; see the notes after them.", "values": {"host_band_gap_eV": 1.55, "stable_charges": [0], "transition_levels": [], "formation_energy_with_fermi_level_at_valence_band_top_eV": {"0": -0.03, "-2": 3.27}, "formation_energy_with_fermi_level_in_mid_gap_eV": -0.03, "growth_for_these_energies": {"favours_the_defect": "most", "chemical_potentials_from_elements_at_0_K_eV": {"Se": -0.53, "Te": 0.0}, "in_equilibrium_with": ["solid Ba₂GeTeSe₃ from our own calculations"]}, "opposite_growth": {"chemical_potentials_from_elements_at_0_K_eV": {"Se": -0.72, "Te": -0.09}, "in_equilibrium_with": ["solid BaTe from the Materials Project", "solid Ba₂GeTe₅ (structure by analogy)", "solid Ba₂Ge₂Te₅ from the Materials Project"], "adds_to_formation_energy_eV": 0.11}}, "structure": {"cell": {"a": 7.429, "b": 7.211, "c": 9.296, "beta": 108.36}, "sites": [["Ba", "2e", 0.219, 0.25, 0.0546], ["Ba", "2e", 0.2292, 0.25, 0.5568], ["Ge", "2e", 0.7856, 0.25, 0.1989], ["Te", "2e", 0.6062, 0.25, 0.3955], ["Te", "2e", 0.6144, 0.25, 0.9112], ["Se", "4f", 0.0039, 0.0041, 0.7458]], "relaxed_in": "r²SCAN+rVV10", "starting_structure": "a calculated one from the Materials Project"}, "ground_state": {"method": "r²SCAN+rVV10", "program": "our DFT code", "energy_above_hull_meV_per_atom": 0, "magnetic_order": "none"}, "notes_on_the_results": {"notes": ["Aligned by the mean electrostatic potential, HSE06's valence-band top lies 0.24 eV below r²SCAN+rVV10's, and its conduction-band bottom 0.19 eV above r²SCAN+rVV10's, whose gap is 1.11 eV with the supercell's settings. These values leave out spin–orbit coupling, which narrows the ground state's gap by 0.11 eV. Unless it is said below, a deep level stays put while those edges move, so its depth changes by that edge's shift.", "The defect is neutral at every Fermi level, with no level in the gap. No negative state was found to be stable in the gap (though the crossing (0/−2) lies only 0.10 eV inside the conduction band).", "At a charge of 0, it has 1 Ge at 2.36 Å and 2 Ba at 3.33 to 3.55 Å, where Te had 1 Ge at 2.58 Å and 2 Ba at 3.56 Å.", "When neutral it costs about nothing, so it mixes freely with the host.", "At a charge of −2, where it isn't stable, the last carriers may be the band's own, which only so small a cell holds near the defect. An electron that might trap itself beside it wasn't sought. Only the nearest neighbours are listed, so longer bonds may be left out."], "on_the_method": {"known_error": "This sort of defect wasn't checked systematically, but donors' levels deeper than 0.1 eV were 0.4 eV from measured ones on average, and anion vacancies' 0.6 eV; formation energies were 0.5 eV off for Schottky and Frenkel pairs, nearly all in halides, and a like calculation of neutral oxygen vacancies was 0.8 eV off."}}, "run_times": {"this_property": ["Our DFT code, r²SCAN single point (14 atoms, 24 k-points): 16 s on 4 vCPUs (AMD EPYC).", "Our DFT code, r²SCAN single point (14 atoms, 90 k-points): 15 s on 16 vCPUs (AMD EPYC).", "Our DFT code, r²SCAN single point with band energies (14 atoms, 24 k-points, bands at 75 k-points): 16 s on 16 vCPUs (AMD EPYC).", "Our DFT code, r²SCAN single point with band energies (14 atoms, 24 k-points, bands at 22 k-points): 26 s on 4 vCPUs (AMD EPYC).", "Our DFT code, HSE06 single point with band energies (14 atoms, 36 k-points, bands at 3 k-points): 3.2 min on 32 vCPUs (AMD EPYC).", "Our DFT code, r²SCAN single point with band energies (14 atoms, 40 k-points, bands at 4 k-points): 19 s on 4 vCPUs (AMD EPYC).", "Our DFT code, r²SCAN DFPT Γ-point phonons, permittivity and Born charges with their ground state (14 atoms, 60 k-points, further k-points of its own for the field's response): 3.7 min on 16 vCPUs (AMD EPYC).", "pydefect, finite-size charge corrections, 17 runs: 2 to 3 s each on 4 vCPUs (AMD EPYC), summing to 39 s.", "Its runs, timed or not, include those on the perfect crystal, and any on an element, but not those behind its hull of competing phases."]}}